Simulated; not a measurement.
{"formula": "BaCuSi2P3", "space_group": "P2_1/m", "property": "Seebeck coefficient against doping and temperature", "of": {"carriers": "holes"}, "method": {"name": "Boltzmann equation at a constant relaxation time, on r²SCAN's bands with spin–orbit coupling", "program": "The DFT code and BoltzTraP2 26.3.1", "known_error": "In our tests on 18 doped crystals with gaps under 1 eV in r²SCAN, it missed 76 measured coefficients by 24 μV/K in the median, and nine in ten by under 100. Our checks add no k-points between the lines that a note describes, so a value can occasionally be off by several times what they show, above all where many bands cross near an edge, as in a supercell."}, "notes": ["Each mass is that of one parabolic band with as many holes and the same conductivity or Seebeck coefficient. Those are of the holes alone, and count the undoped crystal's own among them.", "The values without an axis are for grains of all orientations side by side. In so low a symmetry the axes are the conductivity's principal ones, which are found anew at each doping and temperature.", "While one sign of carrier conducts, the coefficient depends on how the relaxation time changes with energy, and not on its length. The second set of values has scattering in proportion to the density of states, which in doped crystals missed measurements by more, nearly always falling short, and sometimes had the wrong sign.", "The highest power factor is sought among the dopings of 10¹⁷ to 10²¹ per cm³ that give the coefficient the carriers' own sign, and leave the Fermi level within 0.5 eV of the gap.", "Doping only moves the Fermi level in the static crystal's bands, which is crude at 10²¹ per cm³. Phonon drag and polarons are left out, and whether the crystal can be so doped or so heated isn't calculated."], "caution": "Some of these results are doubtful; see the notes after them.", "structure": {"cell": {"a": 4.56, "b": 10.198, "c": 6.97, "beta": 109.24}, "sites": [["Ba", "2e", 0.2207, 0.25, 0.0088], ["Cu", "2e", 0.4138, 0.25, 0.5973], ["Si", "4f", 0.231, 0.559, 0.5274], ["P", "2e", 0.9147, 0.25, 0.3685], ["P", "4f", 0.3785, 0.5539, 0.2467]], "relaxed_in": "r²SCAN", "starting_structure": "a calculated one from the Open Quantum Materials Database"}, "values": {"net_doping_per_cm3": [1e+18, 1e+19, 1e+20, 1e+21], "seebeck_coefficient_microvolt_per_K": {"300 K": [458, 264, 102, 27], "600 K": [556, 361, 180, 60], "900 K": [299, 417, 234, 90]}, "seebeck_coefficient_with_scattering_by_density_of_states_microvolt_per_K": {"300 K": [411, 218, 57, 4], "600 K": [492, 298, 116, 9], "900 K": [65, 339, 163, 21]}, "seebeck_coefficient_by_axis_microvolt_per_K": {"best conducting": {"300 K": [454, 260, 98, 31], "600 K": [547, 352, 173, 65], "900 K": [272, 410, 231, 95]}, "second": {"300 K": [460, 266, 104, 24], "600 K": [558, 362, 181, 51], "900 K": [327, 416, 232, 79]}, "third": {"300 K": [null, null, 119, 19], "600 K": [591, 396, 206, 70], "900 K": [302, 445, 256, 109]}}, "conductivity_over_relaxation_time_1e18_per_ohm_m_s": {"300 K": [0.047, 0.47, 4.4, 30], "600 K": [0.043, 0.43, 4.0, 29], "900 K": [0.061, 0.38, 3.6, 26]}, "conductivity_over_relaxation_time_by_axis_1e18_per_ohm_m_s": {"best conducting": {"300 K": [0.07, 0.69, 6.3, 43], "600 K": [0.06, 0.6, 5.6, 41], "900 K": [0.085, 0.51, 4.9, 37]}, "second": {"300 K": [0.059, 0.59, 5.6, 40], "600 K": [0.055, 0.54, 5.2, 37], "900 K": [0.076, 0.49, 4.6, 33]}, "third": {"300 K": [null, null, 1.2, 8.8], "600 K": [0.014, 0.14, 1.4, 9.5], "900 K": [0.023, 0.14, 1.4, 9.8]}}, "undoped_seebeck_coefficient_microvolt_per_K": {"600 K": -153, "900 K": -119}, "undoped_seebeck_coefficient_with_scattering_by_density_of_states_microvolt_per_K": {"600 K": -375, "900 K": -300}, "undoped_seebeck_coefficient_by_axis_microvolt_per_K": {"best conducting": {"600 K": -191, "900 K": -148}, "second": {"600 K": -105, "900 K": -78}, "third": {"600 K": -158, "900 K": -138}}, "undoped_conductivity_over_relaxation_time_1e18_per_ohm_m_s": {"600 K": 0.0025, "900 K": 0.054}, "undoped_conductivity_over_relaxation_time_by_axis_1e18_per_ohm_m_s": {"best conducting": {"600 K": 0.0037, "900 K": 0.078}, "second": {"600 K": 0.003, "900 K": 0.064}, "third": {"600 K": 0.00083, "900 K": 0.02}}, "undoped_carriers_of_each_sign_per_cm3": {"600 K": 2.3e+16, "900 K": 5.4e+17}, "fermi_level_below_the_valence_band_top_eV": {"300 K": [-0.07, -0.01, 0.09, 0.35], "600 K": [-0.2, -0.08, 0.06, 0.33], "900 K": [-0.35, -0.18, 0.01, 0.3]}, "conductivity_mass_in_electron_masses": {"300 K": [0.6, 0.6, 0.64, 0.93], "600 K": [0.66, 0.66, 0.7, 0.97], "900 K": [0.74, 0.75, 0.78, 1.1]}, "seebeck_mass_in_electron_masses": {"300 K": [0.76, 0.76, 0.79, 0.89], "600 K": [0.82, 0.83, 0.87, 1.0], "900 K": [0.89, 0.9, 0.92, 1.1]}, "highest_power_factor_over_relaxation_time_1e10_W_per_m_K2_s": {"300 K": null, "600 K": 14, "900 K": 25}, "doping_at_that_power_factor_per_cm3": {"300 K": null, "600 K": 3e+20, "900 K": 4e+20}, "seebeck_coefficient_at_that_power_factor_microvolt_per_K": {"300 K": null, "600 K": 123, "900 K": 144}, "gap_of_these_bands_eV": 0.77}, "ground_state": {"method": "r²SCAN", "program": "dft", "energy_above_hull_meV_per_atom": 9, "magnetic_order": "none"}, "notes_on_the_results": {"notes": ["The undoped crystal's own electrons and holes change the coefficient by 10 μV/K or more up to 10¹⁸ per cm³ at 900 K, and the second set's often at heavier doping and lower temperature too. Those values hang on the gap, and on giving electrons and holes the same relaxation time. r²SCAN usually makes a gap too narrow. HSE06 gives these bands a gap of 1.13 eV.", "The bands have a gap of 0.77 eV, against a gap of 0.77 eV without spin–orbit coupling.", "Within 0.3 eV of their top, the valence bands have maxima at the zone-boundary point k = (0.5, 0, 0) (one valley). Here k is in the reciprocal axes of the conventional cell. Valleys with a barrier of under 15 meV between them count as one. Where two bands cross, the interpolation can make the crossing look like a valley.", "The sums count the calculated bands' states within 1.2 eV of the band edges, with BoltzTraP2's limit on the Fermi function's argument (fd._FD_XMAX) set to 60. For the second set, our script finds the mean squared velocity at each energy in bins of 0.005 meV, on up to eight randomly shifted k-meshes.", "BoltzTraP2 interpolated the bands from 817 k-points that symmetry leaves distinct, and misses further points near the edges by about 1 meV. The crystal's lattice planes lie up to 10.2 Å apart, so each k-point near a band edge was put on a line of 12 across the zone, at right angles to those planes. As a check, the sums were repeated with lines of half as many, and with a Fourier series that is smoother from one line to the next, each time with other random shifts. That changes the given tables of Seebeck coefficients and conductivities by 3% or less, with a coefficient's size taken as at least 86 μV/K and at most 500. Any that it changes by over 5%, or doesn't give, is null, as is an axis's coefficient wherever its conductivity is. So is any mass or power factor that rests on one, or itself changes by over 10%, or whose best doping isn't settled.", "The undoped values hang on the gap, and the coefficient above all on the assumption that electrons and holes have the same relaxation time. At 600 K they hold only for a perfect crystal, since a real one's defects can outnumber so few carriers. At 300 K so few carriers cross the gap that they aren't given.", "The remaining notes are on the crystal's structure and ground state.", "At its size, the gap in r²SCAN is typically 20 to 40% too narrow, by our tests, and can be under half the real one."]}, "run_times": {"this_property": ["r²SCAN+SOC single point with band energies, 5 runs (14 atoms, 60 k-points): from 32 s (bands at 52 k-points) to 4.1 min (bands at 247 k-points) on 16 vCPUs, summing to 9.3 min.", "BoltzTraP2, band interpolation and Boltzmann transport, 3 runs (14 atoms, 9 bands): from 14 s to 19 s (both of those: 817 irreducible k-points) on 4 vCPUs (Intel Xeon), summing to 48 s.", "BoltzTraP2, band interpolation and search for valleys (14 atoms, 9 bands, 329 irreducible k-points): 3 s on 4 vCPUs (AMD EPYC).", "Together these used 2.5 vCPU-hours."]}}